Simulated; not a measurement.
{"formula": "Am3O3S", "space_group": "R-3", "property": "band gap", "method": {"name": "HSE06, without phonons or spin–orbit coupling", "program": "Our DFT code, with its own PAW data", "known_error": "We have no test on such magnets, and in our tests on four magnetic dioxides of actinides HSE06 missed the measured gap by 0.3 eV on average."}, "notes": ["With americium this gap may depend on the code: in our one test, of its diiodide, VASP's was 0.4 eV narrower than our DFT code's.", "HSE06 with spin–orbit coupling isn't set up here for magnets.", "Spin–orbit coupling, which is left out, splits a partly filled f shell, and may change this gap markedly.", "The remaining notes are on the crystal's structure and ground state.", "Nearly all the compounds of Am from which the hull is built are copies of like elements' compounds, so a missing competing phase is likelier than usual.", "A partly filled 5f shell has several states in r²SCAN, and a calculation can end in one that is up to 0.1 eV per atom above the lowest, with another gap and another ranking of the magnetic orders. In our tests, r²SCAN's volumes for metals with moments on americium ran from 4 to 15% too large. In our tests against measurement, r²SCAN bound trivalent americium too weakly, by about 0.8 eV for each Am atom, and tetravalent by 0.4. So it can make americium divalent where it really isn't.", "The ground state's moments on americium are the spins alone, without the orbital moments that spin–orbit coupling brings. In trivalent americium, the usual kind, the orbital moment cancels the spin, so americium may really have no moment.", "DFT can miss strong correlation in the 5f bands of americium, so the real states at the Fermi level may be quite different.", "Without a U, r²SCAN can turn an insulating oxide or halide with moments into a metal.", "r²SCAN can give a metal moments that are too large, or that the real one lacks, and can choose the wrong order."], "caution": "The crystal's structure or ground state is in some doubt; see the notes after the results.", "structure": {"cell": {"a": 6.793, "c": 20.465}, "sites": [["Am", "18f", 0.0113, 0.3312, 0.2381], ["O", "18f", 0.0042, 0.3255, 0.1231], ["S", "6c", 0, 0, 0.3332]], "relaxed_in": "r²SCAN", "starting_structure": "a guess, made by putting other elements into another crystal's structure, with its cell estimated from like compounds, by learned potentials and a fit to DFT's volumes"}, "values": {"band_gap_eV": 0.35, "gap_type": null, "least_direct_gap_eV": null, "band_gap_with_spin_orbit_eV": null}, "ground_state": {"method": "r²SCAN", "program": "our DFT code", "energy_above_hull_meV_per_atom": 39, "band_gap_eV": 0.0, "band_gap_with_spin_orbit_eV": 0.0, "magnetic_order": "ferromagnetic"}, "notes_on_the_results": {"notes": ["By itself the majority spin has a gap of 0.35 eV, and the minority spin one of 3.67.", "The band edges were sought over the whole zone, but the least direct gap wasn't.", "HSE06's state is the lowest that our DFT code found in a search among other orbitals, spin states and valences, in the ground state's cell and magnetic order.", "It lies 1.2 meV per atom below the state that HSE06 reaches without a search, which over the whole zone has no gap, or one under 0.05 eV.", "So the result hangs on a very small difference in energy.", "Its electrons have less symmetry than the structure, which wasn't relaxed in that state.", "A distortion would probably widen the gap.", "The search can miss a lower state, and doesn't try orders of the charges or orbitals that need a larger cell.", "The gap is from a k-mesh of 64 points, and changes by under 1% on one of 216.", "The remaining notes are on the crystal's structure and ground state.", "Spin–orbit coupling takes the ground state's density of states at the Fermi level from 0.85 to 1.19 per eV per atom. So large a change may come from a sharp peak, and is then unreliable."]}, "run_times": {"this_property": ["Our DFT code, HSE06 single point (14 atoms, 4×4×4 k-mesh, spin-polarised): 1.9 min on 16 vCPUs (Intel Xeon).", "Our DFT code, HSE06 search for a lower state of the electrons (14 atoms, 4×4×4 k-mesh, spin-polarised): 24 min on 16 vCPUs (Intel Xeon).", "Our DFT code, HSE06 single point with a search for the band edges (14 atoms, 4×4×4 k-mesh, spin-polarised): 1.7 min on 16 vCPUs (Intel Xeon).", "Our DFT code, HSE06 single point with a search for the band edges, on a denser k-mesh (14 atoms, 6×6×6 k-mesh, spin-polarised): 4.2 min on 16 vCPUs (Intel Xeon).", "Our DFT code, HSE06 single point, repeated for the band edges of the state without a search (14 atoms, 4×4×4 k-mesh, spin-polarised): 4.2 min on 16 vCPUs (Intel Xeon).", "Our DFT code, HSE06 single point for the band edges of the state without a search (14 atoms, 4×4×4 k-mesh, spin-polarised): 2.6 min on 16 vCPUs (Intel Xeon).", "Together these used 10 vCPU-hours."]}}